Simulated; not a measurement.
{"formula": "TmNiSn", "space_group": "Pnma", "property": "relaxed structure and formation energy", "method": {"name": "r²SCAN", "program": "our DFT code", "known_error": "On compounds of trivalent lanthanides with 4f in the core in our tests, it missed measured volumes by 1.5% and five formation enthalpies by 0.1 eV per atom on average. Its competing phases and elements may have used one too. Put on one zero, their energies agreed within 0.13 meV per atom in nine of ten, but about one magnetic run in fifty ended in another state."}, "notes": ["A learned potential took the relaxation's first steps, and DFT finished it. No distortion of lower symmetry was looked for, except any that an order of spins or orbitals brings, so the crystal may be unstable against one.", "The values with spin–orbit coupling rest on a further run, with no atom moved. All the others leave it out. The coupling's change in the states at the Fermi level is from a coarse mesh of k-points, which in our tests left it up to 0.06 per eV per atom off.", "The hull is built from a list of measured and predicted phases of these elements, in the same method. Most of those were relaxed by a learned potential and then loosely by DFT, which in a few left the potential's cell as it was.", "The states at the Fermi level are averaged over about 0.1 eV.", "Tm is calculated as trivalent, with its 4f electrons held in the core, so their moment and levels are left out. Its PAW file is pslibrary's, regenerated with an added f projector that was set by agreement with VASP.", "Holding 4f in the core leaves false steps in formation energy from one lanthanide to the next. The energy above the hull mostly cancels these steps. r²SCAN puts grey tin, the reference for Sn, about 0.1 eV per atom too far below white tin, the metal (against the real difference in Mehl et al., arXiv:2010.07168). So a metal's formation energy can be about 0.1 eV too high for each Sn atom, as our fit to measured intermetallics also finds, with a wide scatter. That changes its energy above the hull only where elemental Sn is a competing phase. A frozen 4f shell overstates the lanthanides' contraction. In our r²SCAN tests against measured cells, insulators' volumes were typically 2% too large with Pr or Nd and 1 to 2% too small with Dy to Tm, against 0.5% too large with Y, La or Lu.", "Its values with spin–orbit coupling are our DFT code's without it, plus the changes that VASP finds in r²SCAN, since our DFT code can't add it with our PAW files that hold 4f electrons in the core."], "values": {"formation_energy_eV_per_atom": -0.71, "energy_above_hull_meV_per_atom": 0, "band_gap_eV": 0.0, "states_at_fermi_level_per_eV_per_atom": 0.48, "unenhanced_sommerfeld_coefficient_mJ_per_K2_per_mol_of_atoms": 1.14, "density_g_per_cm3": 9.85, "volume_Å3_per_atom": 19.47, "magnetic_order_without_4f_moments": "none", "formation_energy_with_spin_orbit_eV_per_atom": -0.707, "band_gap_with_spin_orbit_eV": 0.0, "states_at_fermi_level_with_spin_orbit_per_eV_per_atom": 0.49, "dimensions_of_bonding": 3, "is_polar": false, "nearest_neighbours_Å": {"Ni–Sn": 2.56, "Tm–Ni": 2.95}, "neighbours": {"Tm": "6 Ni at 2.95 to 3.26 Å, 6 Sn (2 at 3.07, 3 at 3.15 and 1 at 3.17 Å) and 2 Tm at 3.57 Å", "Ni": "4 Sn (2 at 2.56, 1 at 2.60 and 1 at 2.74 Å) and 6 Tm at 2.95 to 3.26 Å", "Sn": "4 Ni (2 at 2.56, 1 at 2.60 and 1 at 2.74 Å) and 6 Tm (2 at 3.07, 3 at 3.15 and 1 at 3.17 Å)"}, "shortest_distances_of_other_pairs_Å": {"Sn–Sn": 3.7, "Ni–Ni": 3.81}, "lowest_mixture_of_other_formulas": [{"formula": "Tm3Ni2Sn3", "space_group": "Cmcm", "share_of_atoms": 0.667, "formation_energy_eV_per_atom": -0.721, "structure_is_from": "Alexandria"}, {"formula": "TmNi2Sn", "space_group": "P6_3/mmc", "share_of_atoms": 0.333, "formation_energy_eV_per_atom": -0.551, "structure_is_from": "OQMD"}], "energy_above_that_mixture_meV_per_atom": -45}, "structure": {"cell": {"a": 6.992, "b": 4.409, "c": 7.579}, "sites": [["Tm", "4c", 0.0132, 0.25, 0.2026], ["Ni", "4c", 0.298, 0.25, 0.9154], ["Sn", "4c", 0.1904, 0.25, 0.5871]], "relaxed_in": "r²SCAN", "before_relaxation": {"source": "a calculated one from the Materials Project", "space_group": "Pnma", "cell": {"a": 6.989, "b": 4.407, "c": 7.597}, "sites": [["Tm", "4c", 0.013, 0.25, 0.202], ["Ni", "4c", 0.297, 0.25, 0.9143], ["Sn", "4c", 0.1899, 0.25, 0.5864]]}}, "notes_on_the_results": {"notes": ["The formation energy is relative to hcp Tm (taken without spin, though weak 5d moments would lower it by about 25 meV per atom), ferromagnetic fcc Ni and grey Sn.", "Another structure of this formula, one built by analogy with a form of TmPdSn, in space group P-62m, lies 6 meV per atom above the crystal.", "The relaxed crystal is itself among the listed phases, one from the Materials Project, and the Materials Project or the COD lists a sample in its space group.", "No lower state came from starting with parallel or opposed spins."]}, "run_times": {"relaxation_and_ground_state": ["The learned potential PET-OMat, first guess at the structure, which DFT may not use (12 atoms): 8 s on 4 vCPUs (Intel Xeon).", "Our DFT code, r²SCAN single point (12 atoms, 54 k-points, spin-polarised): 4 s on one H100 GPU.", "Our DFT code, r²SCAN single point, 11 runs (light settings): from 7 s (12 atoms, 160 k-points) to 3.5 min (24 atoms, 80 k-points, spin-polarised) on 4 vCPUs, summing to 9.9 min.", "Our DFT code, r²SCAN single point (12 atoms, 400 k-points): 20 s on 16 vCPUs (Intel Xeon).", "Our DFT code, r²SCAN relaxation, 2 runs (12 atoms, 5 steps): 9 s (168 k-points) and 16 s (400 k-points) on 16 vCPUs (AMD EPYC).", "Our DFT code, r²SCAN single point with band energies (12 atoms, 192 k-points, bands at 198 k-points): 24 s on 16 vCPUs (Intel Xeon)."]}}